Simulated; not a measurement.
{"title": "CCl₄(g) → CCl₃* + Cl*, at two top atoms that face each other across a trough (bare Ga and bare As) on GaAs(110)", "sort": "dissociative adsorption", "process": "epitaxy on GaAs from the vapour, or its doping, pretreatment or contamination", "equation": "CCl₄(g) → CCl₃* + Cl*", "surface": "GaAs(110): unreconstructed, and the face of cleavage rather than the usual one of growth. It is clean. The site is two top atoms that face each other across a trough (Ga and As), which are bare. In the equation, * marks a group on the surface.", "molecules": ["carbon tetrachloride"], "series": [{"series": "dissociative adsorption, as the reaction changes (crystal: GaAs; face: (110); cover of the other sites: none; at two top atoms that face each other across a trough (bare Ga and bare As))", "what_changes": "the reaction", "here": "CCl₄(g) → CCl₃* + Cl*"}, {"series": "dissociative adsorption, as the site changes (reaction: CCl₄(g) → CCl₃* + Cl*; crystal: GaAs; face: (110); cover of the other sites: none)", "what_changes": "the site", "here": "at two top atoms that face each other across a trough (bare Ga and bare As)"}, {"series": "dissociative adsorption, as the crystal changes (reaction: CCl₄(g) → CCl₃* + Cl*; face: (110); cover of the other sites: none; site: two top atoms that face each other across a trough)", "what_changes": "the crystal", "here": "GaAs, at two top atoms that face each other across a trough (bare Ga and bare As)"}], "method": {"slab": "The slab has 5 atomic layers, and was built at the bulk's r²SCAN+rVV10 lattice constants. Its lowest layer is held, as is the underside's ending of H. The top's reconstruction and cover were chosen, and weren't tested against others. For this record DFT relaxed all but the 24 held atoms of the slab's 72 (Ga₃₀As₃₀H₁₂), in a periodic cell of 11.98 by 11.30 Å at 90° (1.35 nm²) that is 27.5 Å high.", "dft": "Plane-wave PAW DFT in our DFT code, with a cutoff of 510 eV (around which the plane waves fade out), a 2×2 mesh of k-points shifted from Γ by 0.5 and 0.5 of a step, Gaussian smearing of 0.02 eV and a dipole correction. Each gas is one molecule in a box, at the same cutoff. Structures were converged on r²SCAN+rVV10's own forces, to 0.03 eV/Å unless a doubt says otherwise, by our optimiser, in which a learned potential only chooses the next point. Each energy is then a single point with a search for lower electronic states, magnetic ones included. The values in HSE06-D3(BJ), rev-vdW-DF2 and RPBE are such single points on r²SCAN+rVV10's structures, and not those methods' own minima or saddles. RPBE has no dispersion term, so can put a state that dispersion binds, as it does a large adsorbed molecule, far too high.", "search": "Paths were searched with the potential PET-MAD (PET-MAD-S 1.6, learned from r²SCAN without spin), with D3(BJ) added. From 2 choices of reacting atoms it relaxed 94 poses with the bonds half made, tried to climb from 1 of them to saddles, and drove the bonds from 10 other starts, and found 4 paths, repeats included. The choices were of these sorts: CCl₃ goes to the Ga atom and Cl to the As atom; CCl₃ goes to the As atom and Cl to the Ga atom. 3 of the lowest paths were then tried in DFT. The record gives one that runs downhill from the gas if there is one, and otherwise the lowest, preferring those without side reactions. Each saddle has a negative curvature in DFT, and was followed down on both sides. A lower path, or another reaction altogether, may exist. Any barrier between the gas and the path's start wasn't searched for in DFT.", "zero_point_terms": "They are harmonic, from the vibrations of 13 atoms at and around the reacting bonds, with all the others held. Each is for r²SCAN+rVV10's own states, and needn't suit a method whose value is between others.", "warnings": "The optimiser's points go through the program's interface for dynamics, which can warn of a trajectory's energy whenever the search jumps to an unrelated structure. A real change of electronic state at a given structure shows against its single point, and is then listed as a doubt."}, "known_errors": ["This sort of step missed our check against measurements. Against 3 measured activation energies of hydrides' and HCl's sticking on Si(001) and Ge(001), with zero-point terms added and the lowest of our mechanisms for each, r²SCAN+rVV10 was off by 0.33 eV on average (98% of their mean size), and too low in each. On the same structures the error was 0.26 eV (77%) in HSE06-D3(BJ), 0.21 eV (62%) in rev-vdW-DF2, 0.19 eV (57%) in RPBE. An apparent activation energy of sticking is only a rough measure of the saddle's energy from the gas.", "In 94 random steps of this kind, a second search with two to four times the tries found a path more than 0.1 eV lower, or one with no barrier, in 6, where barriers averaged 1.0 eV. Six slower ones hadn't ended, and neither search can find a mechanism that wasn't among its routes.", "On our structures, mostly of non-metals, VASP's single points repeated 133 of r²SCAN+rVV10's barriers to 0.008 eV on average (1% of their mean size), and 159 reaction energies to 0.012 eV (1%). A finer k-mesh moved such values by under 0.01 eV on average (under 1%), and by 0.17 eV at most.", "Energies are electronic ones, extrapolated to no smearing, with no zero-point, thermal or entropy terms and no spin–orbit coupling. They hold for this slab and coverage, and the slab's size wasn't varied for this case."], "doubts": ["Some of these results are doubtful; see the notes after them."], "reacting_bonds": {"site_and_mechanism": "CCl₃ goes to the As atom and Cl to the Ga atom", "bonds_to_form": ["C73–As8", "Cl74–Ga5"], "bonds_to_break": ["C73–Cl74"]}, "outcome": "Two saddles were found on the path.", "values": [{"quantity": "barrier", "definition": "The energy of saddle 1 less that of the path's start. It's the path's largest rise from a minimum to a later saddle.", "eV": {"r²SCAN+rVV10": 0.39, "HSE06-D3(BJ)": 0.72, "rev-vdW-DF2": 0.41, "RPBE": 0.56}, "agreement": "The slab's 3 methods with dispersion span 0.33 eV, or 85% of r²SCAN+rVV10's value.", "zero_point_term_to_add_eV": {"r²SCAN+rVV10": -0.02}}, {"quantity": "saddle's energy from the gas"}, {"quantity": "reverse barrier", "definition": "The energy of saddle 1 less that of the path's end. It's the largest such rise on the way back from the path's end.", "eV": {"r²SCAN+rVV10": 1.46, "HSE06-D3(BJ)": 1.82, "rev-vdW-DF2": 1.32, "RPBE": 1.12}, "agreement": "The slab's 3 methods with dispersion span 0.50 eV, or 34% of r²SCAN+rVV10's value.", "zero_point_term_to_add_eV": {"r²SCAN+rVV10": -0.02}}, {"quantity": "largest rise", "definition": "Each method's own largest rise from one state to a later one, between the reactants and the products, among the states that it calculated. In r²SCAN+rVV10 it's from the path's start to saddle 1.", "eV": {"r²SCAN+rVV10": 0.39, "HSE06-D3(BJ)": 0.72, "rev-vdW-DF2": 0.41, "RPBE": 0.84}, "agreement": "The slab's 3 methods with dispersion span 0.33 eV, or 85% of r²SCAN+rVV10's value.", "zero_point_term_to_add_eV": {"r²SCAN+rVV10": -0.02}}, {"quantity": "adsorption energy", "definition": "The energy of the path's start less that of the reactants apart. It's negative where the gas binds, before it reacts. Only places near the reacting sites were searched.", "eV": {"r²SCAN+rVV10": -0.45, "HSE06-D3(BJ)": -0.57, "rev-vdW-DF2": -0.38, "RPBE": 0.29}, "agreement": "The slab's 3 methods with dispersion agree on the sign, and span 0.19 eV, or 42% of r²SCAN+rVV10's value. RPBE, without dispersion, has the opposite sign to r²SCAN+rVV10.", "zero_point_term_to_add_eV": {"r²SCAN+rVV10": 0.01}}, {"quantity": "reaction energy", "definition": "The energy of the path's end less that of the reactants apart. It's negative where the step releases energy. The product is the minimum in which this path ends, and may not be the lowest.", "eV": {"r²SCAN+rVV10": -1.52, "HSE06-D3(BJ)": -1.67, "rev-vdW-DF2": -1.29, "RPBE": -0.28}, "agreement": "The slab's 3 methods with dispersion agree on the sign, and span 0.38 eV, or 25% of r²SCAN+rVV10's value. RPBE, without dispersion, has the same sign as r²SCAN+rVV10.", "zero_point_term_to_add_eV": {"r²SCAN+rVV10": 0.01}}], "rate_constants": {"about": "log₁₀ of rates in s⁻¹ over one saddle at one site, by harmonic transition-state theory. Each takes its method's energies, and r²SCAN+rVV10's quantum vibrations of the atoms that the zero-point terms cover, with those under 50 cm⁻¹ raised to that. The spread is that of the methods with dispersion. It isn't the whole error, since tunnelling, other paths, anharmonic motion and the other atoms' entropy are left out. None is given where a barrier is too low for the theory, or from a molecule that the method binds by under 3kT. They haven't been checked against measurements, and aren't rates of growth or etching.", "tables": [{"of": "From the gas over saddle 1. It's for a free site and an ideal gas at 1 Torr, and holds while adsorbed molecules mostly desorb again. None is given where they would mostly fill the site.", "rates": [{"celsius": 400, "log10_per_second": {"r²SCAN+rVV10": 2.4, "HSE06-D3(BJ)": 0.8, "rev-vdW-DF2": 1.8, "RPBE": -4.4}, "spread_in_decades": 1.6}, {"celsius": 550, "log10_per_second": {"r²SCAN+rVV10": 2.5, "HSE06-D3(BJ)": 1.2, "rev-vdW-DF2": 2.0, "RPBE": -3.0}, "spread_in_decades": 1.3}, {"celsius": 700, "log10_per_second": {"r²SCAN+rVV10": 2.6, "HSE06-D3(BJ)": 1.5, "rev-vdW-DF2": 2.1, "RPBE": -2.1}, "spread_in_decades": 1.1}]}, {"of": "From the path's start over saddle 1. The molecule can desorb instead, so this doesn't rank gases by how readily they react.", "rates": [{"celsius": 400, "log10_per_second": {"r²SCAN+rVV10": 9.9, "HSE06-D3(BJ)": 7.5, "rev-vdW-DF2": 9.8, "RPBE": null}, "spread_in_decades": 2.4}, {"celsius": 550, "log10_per_second": {"r²SCAN+rVV10": 10.5, "HSE06-D3(BJ)": 8.5, "rev-vdW-DF2": 10.4, "RPBE": null}, "spread_in_decades": 2.0}, {"celsius": 700, "log10_per_second": {"r²SCAN+rVV10": 10.8, "HSE06-D3(BJ)": 9.2, "rev-vdW-DF2": 10.8, "RPBE": null}, "spread_in_decades": 1.6}]}, {"of": "Backwards from the path's end over saddle 1.", "rates": [{"celsius": 400, "log10_per_second": {"r²SCAN+rVV10": 2.4, "HSE06-D3(BJ)": -0.3, "rev-vdW-DF2": 3.5, "RPBE": 4.9}, "spread_in_decades": 3.8}, {"celsius": 550, "log10_per_second": {"r²SCAN+rVV10": 4.4, "HSE06-D3(BJ)": 2.2, "rev-vdW-DF2": 5.3, "RPBE": 6.5}, "spread_in_decades": 3.1}, {"celsius": 700, "log10_per_second": {"r²SCAN+rVV10": 5.7, "HSE06-D3(BJ)": 3.9, "rev-vdW-DF2": 6.5, "RPBE": 7.5}, "spread_in_decades": 2.6}]}]}, "notes": ["HSE06-D3(BJ)'s values are less sure, since the program warned of saddle 2 (gap may close)."], "states": {"about": "All of these are r²SCAN+rVV10's, unless a key names another method. An atom's number is its place in the cell, and a bonded neighbour is any atom within about 1.3 times the sum of the covalent radii, which at a saddle can be a mere contact. Energies count from the surface before the step, with any arriving gas far away. An imaginary wavenumber is from DFT's curvature along a direction that the optimiser's model gave, so its size is a lower limit. Atoms' moments are Hirshfeld's. A slab's gap and edges are those of the whole thin slab at its k-points, surface states and underside included, so they aren't the material's own. Those points omit Γ, so they can overstate even the slab's gap, and serve only to compare states. Where a molecule has no bound empty level, its LUMO is a state of its box. The dipole is the whole cell's, and is positive where its positive end is on top.", "in_order": [{"state": "the surface before the step", "is": "a minimum", "bonded_neighbours_Å": {"Ga5": "As17 2.41, As2 2.42, As3 2.42", "As8": "Ga11 2.42, Ga10 2.42, Ga20 2.47"}, "bader_charges_e": {"Ga5": 0.68, "As8": -0.63}, "gap_eV": {"r²SCAN+rVV10": 1.73, "HSE06-D3(BJ)": 2.11}, "band_edges_from_the_vacuum_eV": {"r²SCAN+rVV10": {"highest_filled": -5.48, "lowest_empty": -3.75}, "HSE06-D3(BJ)": {"highest_filled": -5.66, "lowest_empty": -3.54}}, "dipole_e_Å": -0.12}, {"state": "the arriving gas", "is": "a molecule of CCl₄", "lengths_Å": {"C73–Cl74": 1.77}, "bonded_neighbours_Å": {"C73": "Cl74 1.77, Cl76 1.77, Cl77 1.77, Cl75 1.77", "Cl74": "C73 1.77"}, "bader_charges_e": {"C73": 0.54, "Cl74": -0.13}, "homo_lumo_gap_eV": {"r²SCAN+rVV10": 5.31, "HSE06-D3(BJ)": 6.55}}, {"state": "the path's start", "is": "a minimum", "energy_eV": -0.45, "lengths_Å": {"C73–As8": 4.6, "Cl74–Ga5": 2.99, "C73–Cl74": 1.8}, "bonded_neighbours_Å": {"Ga5": "As17 2.42, As3 2.43, As2 2.43", "As8": "Ga10 2.41, Ga11 2.42, Ga20 2.47", "C73": "Cl77 1.76, Cl75 1.77, Cl76 1.77, Cl74 1.80", "Cl74": "C73 1.80"}, "bader_charges_e": {"Ga5": 0.71, "As8": -0.62, "C73": 0.53, "Cl74": -0.18, "sum over the atoms from the gas": -0.03}, "gap_eV": {"r²SCAN+rVV10": 1.74, "HSE06-D3(BJ)": 2.13}, "dipole_e_Å": 0.09}, {"state": "saddle 1", "is": "a saddle", "energy_eV": -0.06, "lengths_Å": {"C73–As8": 4.16, "Cl74–Ga5": 2.31, "C73–Cl74": 2.57}, "angles_deg": {"Cl74–C73–As8": 63, "C73–Cl74–Ga5": 119}, "imaginary_wavenumber_per_cm": 111, "bonded_neighbours_Å": {"Ga5": "Cl74 2.31, As17 2.44, As2 2.45, As3 2.48", "As8": "Ga10 2.42, Ga11 2.42, Ga20 2.47", "C73": "Cl76 1.68, Cl77 1.68, Cl75 1.69", "Cl74": "Ga5 2.31"}, "bader_charges_e": {"Ga5": 0.89, "As8": -0.6, "C73": 0.47, "Cl74": -0.57, "sum over the atoms from the gas": -0.34}, "moments_muB": {"cell": 0.0, "C73": 0.3}, "gap_eV": {"r²SCAN+rVV10": 0.05, "HSE06-D3(BJ)": 0.13}, "dipole_e_Å": 0.13}, {"state": "intermediate 1", "is": "a minimum", "energy_eV": -0.38, "lengths_Å": {"C73–As8": 4.76, "Cl74–Ga5": 2.19, "C73–Cl74": 3.81}}, {"state": "saddle 2", "is": "a saddle", "energy_eV": -0.11, "lengths_Å": {"C73–As8": 3.69, "Cl74–Ga5": 2.23, "C73–Cl74": 3.78}, "angles_deg": {"Cl74–C73–As8": 63, "C73–Cl74–Ga5": 114}, "imaginary_wavenumber_per_cm": 47, "bonded_neighbours_Å": {"Ga5": "Cl74 2.23, As3 2.46, As17 2.47, As2 2.48", "As8": "Ga10 2.41, Ga11 2.43, Ga20 2.48", "C73": "Cl76 1.67, Cl75 1.67, Cl77 1.67", "Cl74": "Ga5 2.23"}, "bader_charges_e": {"Ga5": 0.94, "As8": -0.6, "C73": 0.42, "Cl74": -0.65, "sum over the atoms from the gas": -0.46}, "moments_muB": {"cell": 0.01, "C73": 0.4, "Cl75": 0.11}, "gap_eV": {"r²SCAN+rVV10": 0.03, "HSE06-D3(BJ)": 0.08}, "dipole_e_Å": -0.03}, {"state": "the path's end", "is": "a minimum", "energy_eV": -1.52, "lengths_Å": {"C73–As8": 2.04, "Cl74–Ga5": 2.21, "C73–Cl74": 3.81}, "bonded_neighbours_Å": {"Ga5": "Cl74 2.21, As3 2.46, As2 2.47, As17 2.48", "As8": "C73 2.04, Ga10 2.46, Ga11 2.48, Ga20 2.52", "C73": "Cl75 1.76, Cl77 1.76, Cl76 1.83, As8 2.04", "Cl74": "Ga5 2.21"}, "bader_charges_e": {"Ga5": 0.95, "As8": -0.23, "C73": 0.18, "Cl74": -0.65, "sum over the atoms from the gas": -0.98}, "gap_eV": {"r²SCAN+rVV10": 1.69, "HSE06-D3(BJ)": 2.13}, "dipole_e_Å": -0.29}]}, "structures": {"about": "Positions in Å of the reacting groups and the atoms that hold them, with the vacuum along +z. The slab is periodic in its plane, so two bonded atoms may be printed a cell apart. The minima and saddles are r²SCAN+rVV10's.", "the path's start": "As2 3.99 1.13 15.48; As3 7.99 1.14 15.49; Ga5 5.99 2.37 14.90; As8 3.98 6.82 15.48; Ga10 1.99 8.01 14.81; Ga11 5.98 8.00 14.81; As17 5.99 4.16 13.26; Ga20 4.00 5.59 13.34; C73 5.18 3.62 18.56; Cl74 6.18 4.26 17.20; Cl75 5.57 4.57 20.00; Cl76 3.47 3.81 18.17; Cl77 5.57 1.93 18.83", "saddle 1": "As2 3.97 1.09 15.47; As3 7.95 1.18 15.51; Ga5 5.92 2.54 15.13; As8 4.02 6.87 15.42; Ga10 1.98 8.01 14.78; Ga11 6.06 8.02 14.80; As17 5.98 4.12 13.27; Ga20 4.02 5.58 13.31; C73 3.71 3.99 18.40; Cl74 5.84 3.94 16.98; Cl75 4.28 5.13 19.50; Cl76 2.50 4.50 17.34; Cl77 3.71 2.37 18.87", "saddle 2": "As2 4.02 1.17 15.48; As3 7.99 1.12 15.48; Ga5 6.04 2.58 15.21; As8 3.97 6.82 15.48; Ga10 2.00 8.02 14.78; Ga11 5.99 8.00 14.83; As17 5.99 4.12 13.29; Ga20 4.03 5.57 13.34; C73 2.84 4.95 18.44; Cl74 6.17 3.95 16.97; Cl75 4.17 5.60 19.21; Cl76 1.40 5.80 18.38; Cl77 2.89 3.40 17.83", "the path's end": "As2 4.01 1.11 15.53; As3 8.00 1.06 15.49; Ga5 6.03 2.51 15.25; As8 3.99 7.16 15.07; Ga10 1.76 8.18 14.79; Ga11 6.23 8.18 14.80; As17 6.03 4.05 13.31; Ga20 4.04 5.40 13.28; C73 3.71 6.83 17.06; Cl74 6.12 3.89 16.96; Cl75 5.20 6.94 17.99; Cl76 2.66 8.24 17.59; Cl77 2.86 5.33 17.38"}, "notes_on_the_results": {"doubts": ["A lower electronic state turned up at intermediate 1, and was relaxed there. The path itself was followed in a higher one.", "The single point of saddle 1, whose energy is the one used, lies 0.07 eV below the run that made its structure, so the two are probably in different electronic states.", "The single point of saddle 2, whose energy is the one used, lies 0.19 eV below the run that made its structure, so the two are probably in different electronic states."]}, "run_times": ["relaxations with the learned potential PET-MAD and D3(BJ) (72 atoms): 32 s on 8 vCPUs (AMD EPYC).", "search for the step's paths with the learned potential PET-MAD and D3(BJ) (77 atoms): 1,992 s on 16 vCPUs (AMD EPYC).", "r²SCAN+rVV10 relaxation in our DFT code, with the learned potential PET-MAD choosing the steps, 4 runs (72 to 77 atoms): 72 to 678 s each on 16 vCPUs (AMD EPYC, Intel Xeon).", "r²SCAN+rVV10 single point in our DFT code, with a search for lower electronic states, 9 runs (72 to 77 atoms): 141 to 934 s each on 16 vCPUs (AMD EPYC, Intel Xeon).", "r²SCAN+rVV10 relaxation of a molecule in our DFT code, with the learned potential PET-MAD choosing the steps (5 atoms): 31 s on 8 vCPUs (Intel Xeon).", "r²SCAN+rVV10 single point of a molecule in our DFT code, with a search for lower electronic states (5 atoms): 38 s on 8 vCPUs (Intel Xeon).", "r²SCAN+rVV10 search for saddles and their ends in our DFT code, with the learned potential PET-MAD choosing the steps, 2 runs (77 atoms): 5,040 to 54,027 s each on 16 vCPUs (Intel Xeon).", "rev-vdW-DF2 single point of a molecule in our DFT code, with a search for lower electronic states (5 atoms): 46 s on 8 vCPUs (Intel Xeon).", "RPBE single point of a molecule in our DFT code, with a search for lower electronic states (5 atoms): 25 s on 8 vCPUs (Intel Xeon).", "HSE06-D3(BJ) single point of a molecule in our DFT code, with a search for lower electronic states (5 atoms): 46 s on 8 vCPUs (Intel Xeon).", "rev-vdW-DF2 single point in our DFT code, with a search for lower electronic states (72 atoms): 117 s on 16 vCPUs (AMD EPYC).", "RPBE single point in our DFT code, with a search for lower electronic states (72 atoms): 109 s on 16 vCPUs (AMD EPYC).", "HSE06-D3(BJ) single point in our DFT code, with a search for lower electronic states (72 atoms): 21 s on one H200.", "rev-vdW-DF2 single points on 4 structures in our DFT code, with a search for lower electronic states (77 atoms): 2,338 s on 16 vCPUs (Intel Xeon).", "RPBE single points on 4 structures in our DFT code, with a search for lower electronic states (77 atoms): 1,071 s on 16 vCPUs (Intel Xeon).", "HSE06-D3(BJ) single points on 4 structures in our DFT code, with a search for lower electronic states (77 atoms): 118 s on one H100.", "r²SCAN+rVV10 force constants by finite differences in our DFT code, 5 runs (72 to 77 atoms): 1,113 to 3,772 s each on 16 vCPUs (AMD EPYC, Intel Xeon).", "r²SCAN+rVV10 force constants by finite differences in our DFT code (5 atoms): 193 s on 8 vCPUs (Intel Xeon)."]}